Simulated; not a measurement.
{"formula": "TiZnIn", "space_group": "P6_3/mmc", "property": "magnetic ground state among collinear orders", "method": {"name": "r²SCAN", "program": "dft", "known_error": "On metals with no moment on V to Ni or in an f shell in our tests, it told rightly whether a magnet has a net moment or is an antiferromagnet in 4 of 7, gave moments to 7 of 18 that have no magnetic order, and made weak magnets' moments several times too large. Its competing phases and elements may have used any of our builds. Put on one zero, their energies agreed within 0.13 meV per atom in nine of ten, but about one magnetic run in fifty ended in another state."}, "notes": ["The moments are spins alone, and a site's is that within a sphere whose radius is about 0.4 of its atom's shortest bond."], "caution": "Some of these results are doubtful; see the notes after them.", "structure": {"cell": {"a": 4.496, "c": 6.055}, "sites": [["Ti", "2a", 0, 0, 0], ["Zn", "2c", "1/3", "2/3", 0.25], ["In", "2d", "1/3", "2/3", 0.75]], "relaxed_in": "r²SCAN", "starting_structure": "a calculated one from the Alexandria database"}, "values": {"magnetic_order": "antiferromagnetic", "kind_of_order_is_decided_in_this_method": true, "net_moment_μB_per_formula_unit": 0.0, "site_moments_μB": {"Ti": [0.86, -0.86]}, "list_of_orders": [{"order": "the ground state's order (spins opposed in all of the Ti–Ti pairs at 3.02 Å)", "energy_meV_per_magnetic_atom": -21}, {"order": "no moments", "energy_meV_per_magnetic_atom": 0}]}, "ground_state": {"method": "r²SCAN", "program": "dft", "energy_above_hull_meV_per_atom": 99}, "notes_on_the_results": {"notes": ["By their coarse meshes of k-points, the list's energies can be several meV off.", "Spins are opposed in all of the Ti–Ti pairs at 3.03 Å. The spins form alternating (102) layers, 2.4 Å apart. Only some starts reach its moments, and DFT often gives such a metal moments that the real one lacks, so this one's may not be real.", "This is the lowest state found from nine collinear starts. The list's distances and energies, per Ti, are from rougher runs with fewer k-points, on the structure relaxed from parallel spins. With the two compared states relaxed and with the full k-points, this state lies 23 meV per Ti below the state without moments.", "In its magnetic order, a distortion strains the crystal by up to 0.3% and shifts atoms by up to 0.01 Å, which is averaged out in the structure that is given."]}}